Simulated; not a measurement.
{"formula": "EuPaO4", "space_group": "R-3m", "property": "refractive index and optical absorption", "method": {"name": "r²SCAN by independent particles, moved to HSE06's gap, without excitons, local fields, phonons or spin–orbit coupling", "program": "dft", "known_error": "We have no test on magnets, and in our tests on 54 other crystals with direct gaps over 1.2 eV, it missed the refractive index measured below the gap by 3% on average."}, "notes": ["Spin–orbit coupling, which is left out, splits a partly filled f shell, and may change the gap and this spectrum markedly.", "The onsets share the error of HSE06's gap. We have no test on trivalent europium, whose empty 4f level may set the gap, and in our tests on three chalcogenides of divalent europium, whose gaps start from 4f levels, HSE06 was 1 to 1.5 eV narrower than the measured gap.", "Coordinates of k are in the reciprocal axes of the conventional cell.", "The remaining notes are on the crystal's structure and ground state.", "Few compounds of Pa have been made, so a missing competing phase is likelier than usual.", "r²SCAN puts Eu's filled 4f levels too high, which narrows the gap of a compound of divalent Eu or closes it, and its volume can be 5% too small. It also binds trivalent Eu too weakly, by about 0.6 eV for each Eu atom beyond its usual error, in our test against measurement.", "Beside the open 4f shell of trivalent Ce, Eu or Yb, the gap in r²SCAN usually opens at the 4f levels, and was 4 to 8 times too narrow in our tests on five oxides.", "With spin–orbit coupling a gap in r²SCAN is usually too narrow, so it needn't be nearer the real one than the gap without.", "r²SCAN can choose the wrong magnetic order, or give one to a crystal that really has none."], "caution": "Some of these results are doubtful; see the notes after them.", "structure": {"cell": {"a": 3.881, "c": 18.42}, "sites": [["Eu", "3a", 0, 0, 0], ["Pa", "3b", 0, 0, 0.5], ["O", "6c", 0, 0, 0.1319], ["O", "6c", 0, 0, 0.3824]], "relaxed_in": "r²SCAN", "starting_structure": "a calculated one from the Alexandria database"}, "values": {"refractive_index_at_long_wavelengths": 2.06, "electronic_permittivity": 4.24, "refractive_index_at_589_nm": 2.09, "refractive_index_at_589_nm_by_polarisation": {"across c": 2.07, "along c": 2.14}, "birefringence_at_long_wavelengths": 0.071, "birefringence_at_589_nm": 0.075, "abbe_number": 42, "onset_of_direct_absorption_at_1_per_μm_eV": 4.03, "onset_above_band_gap_eV": 0.25, "onset_of_direct_absorption_at_10_per_μm_eV": 5.3, "direct_absorption_at_589_nm_per_μm": 0, "efficiency_of_an_ideal_solar_cell_0.5_μm_thick_by_direct_absorption_percent": 0.0}, "ground_state": {"method": "r²SCAN", "program": "dft", "energy_above_hull_meV_per_atom": 0, "magnetic_order": "ferromagnetic", "kind_of_order_is_decided_in_this_method": false}, "notes_on_the_results": {"notes": ["Every transition is moved up by 3.14 eV, which makes the least direct gap 3.84 eV, as in HSE06. The band gap in HSE06 is 3.78 eV, and without phonons nothing is absorbed between the two.", "The transition across r²SCAN's least direct gap, at the zone-boundary point k = (0, 0, 1.5), is forbidden or nearly so: its Kane energy 2|p|²/m is under 0.01 eV. No transition at that point up to 3.0 eV higher has a mean Kane energy of 1 eV.", "The polarisations' onsets lie close together: their spread, from where one reaches 1 per μm to where all do, is 0.01 eV.", "Up to 11 eV, the mean ε₂, smoothed by 0.1 eV, has peaks of 0.63 at 4.3 eV, 5.7 at 7.8 eV and 3.8 at 9.7 eV.", "The shift exceeds the gap that it corrects, so the strength of the absorption near the edge is uncertain. Where that absorption is strong, the index is uncertain too, even at long wavelengths. In a magnet one shift for all transitions is crude, and those within an ion's own shell, which colour many such crystals, are missing. With Pa, spin–orbit coupling could lower the edge by anything from almost nothing to about 1.2 eV, and no value from this spectrum is corrected for that. If p, d or f levels of Pa form a band edge, spin–orbit coupling mixes them, which can brighten a weak or forbidden transition, though not one that parity forbids. r²SCAN misplaces the f levels of Eu and Pa, so the transitions from or to them are unreliable.", "The remaining notes are on the crystal's structure and ground state.", "Its Eu has a moment of about 6 μB, which marks it as trivalent, or nearly so. The real trivalent ion has no moment in its ground state, since its orbital moment, which is left out here, cancels its spin. r²SCAN also puts its one empty majority-spin 4f level at or just above the Fermi level, which closes any real gap or makes it far too narrow.", "The magnetic order is undecided, since the lowest states are too close to rank with confidence.", "The gap depends on the order: in r²SCAN and on the same k-points, another state, with opposed spins and no net moment, has a gap that is 0.20 eV wider."]}, "run_times": {"this_property": ["HSE06 single point with band energies, 2 runs (6 atoms, 108 k-points, spin-polarised): 32 s (bands at 1 k-point) and 42 s (bands at 2 k-points) on 16 vCPUs.", "r²SCAN single point with independent-particle optics, 2 runs (6 atoms, 512 k-points, spin-polarised): 43 s (1 k-point for the optics, 33 empty bands) and 23 min (43 empty bands, k·p interpolation between the k-points) on 4 vCPUs (Intel Xeon).", "Together these used 1.9 vCPU-hours."]}}